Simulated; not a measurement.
{"formula": "BaSc2F8", "space_group": "C2", "property": "large polarons", "method": {"name": "r²SCAN, by Fröhlich's model and Feynman's solution of it, from the band masses, the Born charges and the vibrations at Γ", "program": "dft", "known_error": "In our tests on six simple semiconductors and halides, the electrons' coupling lay within 20% of the value that follows from measurements in five (listed by Devreese, arXiv:cond-mat/0004497) and was half of it in CuCl (whose measured phonon we took from memory), and holes, edges of d or f bands and compounds of Pb, Bi or Po weren't tested."}, "notes": ["Masses are in electron masses, at the polar phonons' energy from each band edge, and α is the Fröhlich coupling. The model leaves out short-range forces, which can trap a carrier whatever its α.", "Here k is in the reciprocal vectors of the cell that is given.", "The remaining notes are on the crystal's structure and ground state.", "The gap of a halide in r²SCAN is typically 25 to 35% too narrow, by our tests."], "caution": "The crystal's structure or ground state is in some doubt; see the notes after the results.", "structure": {"cell": {"a": 14.132, "b": 4.801, "c": 4.908, "beta": 100.45}, "sites": [["Ba", "2a", 0, 0, 0], ["Sc", "4c", 0.1909, 0.6351, 0.7115], ["F", "4c", 0.0836, 0.4651, 0.8593], ["F", "4c", 0.0965, 0.8905, 0.5067], ["F", "4c", 0.2002, 0.3684, 0.4047], ["F", "4c", 0.2013, 0.9147, 0.0374]], "relaxed_in": "r²SCAN", "starting_structure": "a calculated one from the Alexandria database"}, "values": {"electron_frohlich_coupling": 20.3, "electron_polaron_binding_meV": null, "electron_polaron_mass_m_e": null, "hole_frohlich_coupling": 18.8, "hole_polaron_binding_meV": null, "hole_polaron_mass_m_e": null, "mean_longitudinal_polar_phonon_meV": 47}, "ground_state": {"method": "r²SCAN", "program": "dft", "energy_above_hull_meV_per_atom": 23, "magnetic_order": "none"}, "notes_on_the_results": {"notes": ["ε∞ is 2.33 and ε₀ is 10.0, and 1/ε∞ − 1/ε₀, as a mean over directions, is 0.329. The longitudinal polar modes that screen most lie between 18 and 78 meV. One mean stands for them only roughly.", "Electrons, at a point near k = (1, 0, −0.35): the conductivity mass is 11, and α uses ⟨√m⟩² = 12. Summed over the polar modes, α is 20.32, and with a mean phonon of 46 meV the length √(ħ/2mω) is 2.6 Å. The polaron is bound by 2170 meV, and its mass is 47000. With the band's anisotropy, the coupling adds to the polaron's mass, to first order, as α = 26.88 would in a round band. By direction and band, the masses run from about 4.3 to 51 or more, so one mass stands for them only roughly. The polaron's binding and mass count as no value, since so strongly coupled a carrier may well trap itself and hop, which a large polaron's model doesn't describe. Many carriers would lie further from the edge than the band was followed, so the conductivity mass and the polaron's mass are rough.", "Holes, at the zone-boundary point k = (0, 0, 0.5): the conductivity mass is 10, and α uses ⟨√m⟩² = 10. Summed over the polar modes, α is 18.77, and with a mean phonon of 47 meV the length √(ħ/2mω) is 2.8 Å. The polaron is bound by 1890 meV, and its mass is 27000. With the band's anisotropy, the coupling adds to the polaron's mass, to first order, as α = 22.20 would in a round band. By direction and band, the masses run from about 4.3 to 19 or more, so one mass stands for them only roughly. The polaron's binding and mass count as no value, since so strongly coupled a carrier may well trap itself and hop, which a large polaron's model doesn't describe. Many carriers would lie further from the edge than the band was followed, so the conductivity mass and the polaron's mass are rough.", "Each band within 0.12 eV of an edge is calculated out to 0.4 Å⁻¹ from it, and interpolated smoothly between the calculated directions. The conductivity mass is from the carriers' mean squared speed in those bands, by Boltzmann's weights. Their kT is set to two fifths of the phonons' energy, so that a parabolic band's current would be carried at that energy.", "For the coupling and the range of masses, a band is taken as a parabola in each direction, which understates α and the polaron's mass where it flattens further out. Where it doesn't reach the phonons' energy, the parabola is fitted where it comes nearest to that, and is rough. In the coupling, a split-off band counts by its Boltzmann factor at 300 K, or is left out if it's over 0.04 eV away and flat in some direction. A polaron's mass is the conductivity mass times the factor that Feynman's whole solution gives for the ellipsoid that best fits its band.", "The remaining notes are on the crystal's structure and ground state.", "Another structure of this formula, one built by analogy with a form of BaY₂F₈, in space group C2/m, lies 7 meV per atom below the crystal."]}, "run_times": {"this_property": ["r²SCAN DFPT Γ-point phonons, permittivity and Born charges with their ground state (11 atoms, 60 k-points, further k-points of its own for the field's response): 38 s on 16 vCPUs (Intel Xeon).", "r²SCAN single point with band energies (11 atoms, 60 k-points, bands at 197 k-points): 13 s on 16 vCPUs (AMD EPYC).", "r²SCAN single point with band energies, 2 runs (11 atoms, 60 k-points): 9 s (bands at 1 k-point) and 32 s (bands at 105 k-points) on 4 vCPUs (Intel Xeon).", "Together these used 16 vCPU-minutes."]}}